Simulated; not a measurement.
{"formula": "CuZnSnO4", "space_group": "Imma", "property": "Bader charges", "method": {"name": "r²SCAN+U (U = 3 eV on Cu), with Bader's analysis of the density", "program": "our DFT code", "known_error": "In our tests on over 100 crystals, our DFT code's and VASP's mean charges of an element differed by 0.01 e in the median, and by about 0.3 e at most, in perchlorates, where our DFT code's match a calculation with all the electrons."}, "notes": ["Sites are numbered by element in the order of the structure's list, and are given only where an element's atoms differ by 0.05 e or more.", "A Bader charge is not an oxidation state: in a salt it's usually smaller, and in an alloy it also counts how the atoms share the space.", "Our own script averages the atoms' charges, and gives any maximum of the density on a bond between two like atoms of a non-metal or metalloid to those atoms.", "The values leave out spin–orbit coupling.", "The remaining notes are on the crystal's structure and ground state.", "In our tests on ten oxides and oxychlorides of divalent Cu, the gap in r²SCAN with a U missed measured ones by 0.4 eV on average, and was from 1.0 too narrow to 0.4 too wide.", "r²SCAN+U can choose the wrong magnetic order, or give one to a crystal that really has none."], "values": {"mean_charges_e": {"Cu": 1.21, "Zn": 1.34, "Sn": 2.54, "O": -1.27}, "charges_of_unlike_sites_e": {"O1": -1.24, "O2": -1.3}, "mean_basin_volumes_Å3": {"Cu": 9.2, "Zn": 11.1, "Sn": 9.7, "O": 12.7}}, "structure": {"cell": {"a": 5.81, "b": 6.129, "c": 9.075}, "sites": [["Cu", "4c", 0.25, 0.25, 0.25], ["Zn", "4e", 0, 0.25, 0.6519], ["Sn", "4a", 0, 0, 0], ["O", "8h", 0, 0.0277, 0.2286], ["O", "8i", 0.237, 0.25, 0.9866]], "relaxed_in": "r²SCAN+U (U = 3 eV on Cu)", "starting_structure": "a calculated one from the Alexandria database"}, "ground_state": {"method": "r²SCAN+U", "program": "our DFT code", "energy_above_hull_meV_per_atom": 24, "magnetic_order": "antiferromagnetic"}, "run_times": {"this_property": ["Our DFT code, r²SCAN+U single point with Bader charges (28 atoms, 128 k-points, spin-polarised): 61 s on 16 vCPUs (AMD EPYC)."]}}